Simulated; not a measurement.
{"formula": "MnO", "space_group": "Fm-3m", "property": "the electronic and static permittivities, Born charges and optical vibrations at Γ", "method": {"name": "the dielectric response, starting from the crystal as relaxed in PBE+D3", "program": "our DFT code", "run_in": "PBE+D3", "as_run": ["Our DFT code calculated the response to a field and the vibrations at Γ by perturbation theory in PBE+D3, for the relaxed crystal, in its magnetic order and averaged over that order's domains."], "by_quantity": ["birefringence: PBE+D3, of the electrons alone, at long wavelengths; in size", "refractive index: PBE+D3, of the electrons alone, at long wavelengths"], "in_general": "Perturbation theory gives the electronic permittivity and, except in most magnets, the Born charges. Where it can't take the ground state's functional, another stands in. Harmonic vibrations give the ions' part. Against measurements, r²SCAN's electronic permittivity was typically 5% off (HSE06's 2%), at worst 31% high or 66% low, and the top frequency 3%. Across 120 crystals, r²SCAN's static permittivity was typically 4% off below 20, and 21% above. Our DFT code gives the electrons' response and force constants. A repeat uses VASP. Our own scripts take slopes where runs give only forces or Berry phases, impose symmetry and sum rules, find the modes, and apply Gonze and Lee's formulas.", "caveats": ["In our tests r²SCAN's ε∞ was 7% above measurement in GaAs, but 29% in Cu₂O, whose band edge has d states."]}, "notes": ["Our DFT code calculated the response to a field and the vibrations at Γ by perturbation theory in PBE+D3, for the relaxed crystal, in its magnetic order and averaged over that order's domains."], "caution": "Some of these results are doubtful; see the notes after them.", "values": {"electronic_permittivity": 8.02, "static_permittivity": 61.3, "refractive_index": 2.832, "birefringence": 0, "lowest_optical_vibration_at_Γ_in_cm⁻¹": 151, "highest_vibration_at_Γ_without_the_longitudinal_shift_in_cm⁻¹": 151, "highest_vibration_at_Γ_with_the_longitudinal_shift_in_cm⁻¹": 419}, "structure": {"cell": {"a": 4.456}, "sites": [["Mn", "4a", 0, 0, 0], ["O", "4b", 0.5, 0.5, 0.5]], "relaxed_in": "PBE+D3", "starting_structure": "a measured one from the Crystallography Open Database"}, "notes_on_the_results": {"notes": ["Electronic permittivity ε∞, with the ions held: 8.02. Well below the gap and above the vibrations, the mean gives a refractive index of 2.832. In PBE+D3, whose gaps are usually too narrow, the least direct gap is only 1.46 eV, so the index and the figures that follow from it may be too large. In our tests r²SCAN's ε∞ was 7% above measurement in GaAs, but 29% in Cu₂O, whose band edge has d states.", "Born charges in e, as means over directions: Mn +2.61, O −2.61.", "Static permittivity, with the ions free and the cell held: 61.3. The ions' part comes from the vibration at 151 cm⁻¹, whose kinetic energy is 77% O and 23% Mn.", "Optical vibrations at Γ, without the longitudinal shift, in cm⁻¹: 151* (×3). Those marked * are infrared-active. With the field that a long polar wave brings, the highest frequency in any direction is 419 cm⁻¹."], "on_the_method": {"caveats": ["In PBE+D3, whose gaps are usually too narrow, the least direct gap is only 1.46 eV, so the index and the figures that follow from it may be too large.", "D3's coefficients change steeply with this crystal's size, which may have given it a false cell, energy, modulus or magnetic order."]}}, "run_times": {"this_calculation": ["Our DFT code, PBE+D3 DFPT Γ-point phonons, permittivity and Born charges with their ground state (4 atoms, 500 k-points, 600-point k-mesh for the field's response in a reduced basis, spin-polarised): 27 s on 16 vCPUs (AMD EPYC)."]}}